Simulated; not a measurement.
{"formula": "PbSnF4", "space_group": "P4/nmm", "property": "electric field gradients and quadrupole couplings", "method": {"name": "r²SCAN+rVV10", "program": "dft", "known_error": "In our tests on 74 crystals, 83 quadrupole couplings of various elements lay typically 10% from the measured ones, and within 25% four times in five, though small ones can be far off."}, "notes": ["The gradients are for atoms at rest. Vzz is the tensor's principal value of largest size. A site's number counts its element's sites in the structure's order.", "Spin–orbit coupling is left out, which can move the gradients at and beside Pb and Sn. In our tests it moved some heavy elements' by next to nothing, and Bi's in Bi₂Se₃ by over half.", "We haven't compared a gradient at Pb with measurement, so the known error doesn't cover it.", "The remaining notes are on the crystal's structure and ground state.", "Without spin–orbit coupling, the gap in r²SCAN+rVV10 of a halide of Tl or Pb is typically about 10% too narrow.", "With spin–orbit coupling a gap in r²SCAN+rVV10 is usually too narrow, so it needn't be nearer the real one than the gap without."], "structure": {"origin_choice": 2, "cell": {"a": 4.263, "c": 10.314}, "sites": [["Pb", "2c", 0.25, 0.25, 0.125], ["Sn", "2c", 0.25, 0.25, 0.6267], ["F", "2a", 0.75, 0.25, 0], ["F", "2c", 0.25, 0.25, 0.829], ["F", "4f", 0.75, 0.25, 0.3078]], "relaxed_in": "r²SCAN+rVV10", "starting_structure": "a calculated one from the Materials Project"}, "values": {"sites": {"Pb": {"Vzz_1e21_V_per_m2": 1.89, "asymmetry": 0.0}, "Sn": {"Vzz_1e21_V_per_m2": -24.8, "asymmetry": 0.0}, "F1": {"Vzz_1e21_V_per_m2": -1.88, "asymmetry": 0.0, "Vzz_axis": "along c"}, "F2": {"Vzz_1e21_V_per_m2": 8.19, "asymmetry": 0.0, "Vzz_axis": "along c (towards a neighbouring Sn)"}, "F3": {"Vzz_1e21_V_per_m2": 6.0, "asymmetry": 0.26, "Vzz_axis": "at right angles to c"}}}, "ground_state": {"method": "r²SCAN+rVV10", "program": "dft", "energy_above_hull_meV_per_atom": 0, "magnetic_order": "none"}, "notes_on_the_results": {"notes": ["By Löwdin's projections, F1's p orbital along the axis of Vzz holds 1.89 electrons, and the two across it 1.86 each on average; F2's p orbital along the axis of Vzz holds 1.80 electrons, and the two across it 1.92 each on average; F3's p orbital along the axis of Vzz holds 1.80 electrons, and the two across it 1.91 each on average. These counts move charge from anions to cations, so they compare only between sites with like neighbours, and to about 0.03 electron. In our tests an imbalance of under 0.2 electron followed the gradient poorly."]}, "run_times": {"this_property": ["r²SCAN+rVV10 single point with electric field gradients (12 atoms, 196 k-points): 12 s on 4 vCPUs (AMD EPYC).", "r²SCAN+rVV10 single point (12 atoms, 196 k-points): 15 s on 4 vCPUs (AMD EPYC).", "Together these used 1.8 vCPU-minutes."]}}